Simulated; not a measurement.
{"formula": "Rb2CuMnS4", "space_group": "Fddd", "property": "refractive index and optical absorption", "method": {"name": "r²SCAN+rVV10 by independent particles, moved to HSE06's gap, without excitons, local fields, phonons or spin–orbit coupling", "program": "dft", "known_error": "We have no test on magnets, and in our tests on 54 other crystals with direct gaps over 1.2 eV, it missed the refractive index measured below the gap by 3% on average."}, "notes": ["In a magnet one shift for all transitions is crude, and those within an ion's own shell, which colour many such crystals, are missing.", "HSE06 can hold up moments and open a false gap in a compound that is really a metal, as many with one d electron or a mixed valence are.", "The onsets share the error of HSE06's gap. In our tests on 44 magnetic insulators of 3d metals, HSE06 missed the measured gap, mostly an edge of absorption, by 0.7 eV on average, and was usually too wide.", "Coordinates of k are in the reciprocal axes of the conventional cell.", "The remaining notes are on the crystal's structure and ground state.", "r²SCAN+rVV10 can choose the wrong magnetic order, or give one to a crystal that really has none."], "caution": "Some of these results are doubtful; see the notes after them.", "structure": {"origin_choice": 2, "cell": {"a": 5.483, "b": 12.918, "c": 22.981}, "sites": [["Rb", "16g", 0.125, 0.125, 0.3027], ["Cu", "8a", 0.125, 0.125, 0.125], ["Mn", "8b", 0.125, 0.125, 0.625], ["S", "32h", 0.106, 0.2808, 0.8221]], "relaxed_in": "r²SCAN+rVV10", "starting_structure": "a calculated one from the Alexandria database"}, "values": {"refractive_index_at_long_wavelengths": 2.87, "electronic_permittivity": 8.37, "refractive_index_at_589_nm": 2.21, "refractive_index_at_589_nm_by_polarisation": {"along a": 2.01, "along b": 2.2, "along c": 2.4}, "birefringence_at_long_wavelengths": 0.844, "birefringence_at_589_nm": 0.386, "abbe_number": null, "onset_of_direct_absorption_at_1_per_μm_eV": 0.83, "onset_above_band_gap_eV": 0.21, "onset_of_direct_absorption_at_10_per_μm_eV": 1.09, "direct_absorption_at_589_nm_per_μm": 18, "efficiency_of_an_ideal_solar_cell_0.5_μm_thick_by_direct_absorption_percent": 16.6}, "ground_state": {"method": "r²SCAN+rVV10", "program": "dft", "energy_above_hull_meV_per_atom": 37, "magnetic_order": "ferromagnetic"}, "notes_on_the_results": {"notes": ["Every transition is moved up by 0.34 eV, which makes the least direct gap 0.83 eV, as in HSE06. The band gap in HSE06 is 0.62 eV, and without phonons nothing is absorbed between the two.", "The transition across r²SCAN+rVV10's least direct gap, at a point near k = (0.5, 0, 0.22), is weak: its Kane energy 2|p|²/m is 0.11 eV, as a mean over polarisations (0.04 along a, 0.00 along b and 0.28 along c). No transition at that point up to 3.0 eV higher has a mean Kane energy of 1 eV.", "Some polarisation reaches 1 per μm at 0.83 eV, and at 1.03 eV all of them do, a spread of 0.20 eV. By axis, it is first reached at 0.84 eV along a, 1.03 eV along b and 0.83 eV along c.", "Up to 8 eV, the mean ε₂, smoothed by 0.1 eV, has 6 peaks, of which the lowest in energy and the most prominent are 7.4 at 1.4 eV, 4.0 at 3.8 eV, 3.4 at 4.7 eV and 4.5 at 5.4 eV.", "Light of 589 nm lies above the direct gap, so the index there is the real part of a complex one, which we haven't tested and which can change fast with the wavelength. The mean index rises by 0.2081 from 656 to 486 nm, for an Abbe number of 5.7, which doesn't count, since the crystal absorbs at or near those wavelengths.", "The mean indices, the absorption, its onsets and the efficiency are from n and k averaged over the three principal polarisations, whose permittivities are the eigenvalues of the complex tensor. The electronic permittivity is the mean of those eigenvalues in the static limit, and so needn't be the mean index squared. At 589 nm the three polarisations have indices of 2.01, 2.20 and 2.40, and coefficients 4πk/λ of 20, 20 and 15 per μm. Where the polarisations differ much, a real film or powder can be far from their mean, depending on its grains' size and orientation.", "Sunlight (AM1.5G) offers 61.7 mA/cm² above the band gap of 0.62 eV, of which a film 500 nm thick on a mirror, with no reflection at its front, absorbs 52.8 by direct transitions. With only the radiative loss of a perfect absorber with that gap, a film's efficiency would be 16.6%.", "The remaining notes are on the crystal's structure and ground state.", "Calculated moments can open a gap as narrow as this crystal's in one that is really a metal, as r²SCAN's do in TaSe₂, though a real gap may also be wider."]}, "run_times": {"this_property": ["HSE06 single point with band energies, 3 runs (16 atoms, 24 k-points, spin-polarised): from 80 s (bands at 4 k-points) to 2.1 min (bands at 17 k-points) on 16 vCPUs (Intel Xeon), summing to 4.9 min.", "HSE06 single point with band energies (16 atoms, 24 k-points, bands at 4 k-points, spin-polarised): 54 s on 32 vCPUs (Intel Xeon).", "PBEsol+U single point, 4 runs (16 atoms, 9 k-points, spin-polarised): 8 to 16 s each on 4 vCPUs, summing to 51 s.", "PBEsol+U search for the lowest filling of the orbitals (16 atoms, 9 k-points, spin-polarised, light settings): 10 s on 4 vCPUs (Intel Xeon).", "r²SCAN+rVV10 single point with independent-particle optics (16 atoms, 160 k-points, 80-point k-mesh for the optics, 162 bands, k·p interpolation between the k-points, spin-polarised): 89 s on 16 vCPUs (Intel Xeon).", "r²SCAN+rVV10 single point with independent-particle optics (16 atoms, 160 k-points, 1 k-point for the optics, 31 empty bands, spin-polarised): 2.1 min on 16 vCPUs (Intel Xeon).", "Together these used 2.8 vCPU-hours."]}}